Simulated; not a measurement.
{"series": "Dopants on 2.78% of the C sites of 4H-SiC (1.3×10²¹ cm⁻³)", "what_changes": "the dopant", "about": "These values are gathered from the members' own records, and the series may have further members that aren't given here. A pair of members is compared in the methods that have both. The methods disagree on it if two put it in opposite orders, each by more than any stated margin, and it's otherwise too close to tell if one is within that margin. Signs are counted likewise. A percentage is null where the mean size is within the margin. Agreement between methods doesn't show that they're right.", "quantities": [{"quantity": "free electrons for each dopant, with holes negative", "methods_and_checks": ["Plane-wave PAW calculations in VASP 6.6.1 (our patched build) of ordered supercells with the undoped lattice, on r²SCAN's structures (with rVV10 in a layered host), with no spin–orbit coupling. Our own script unfolds their bands onto the host's."], "members": [{"member": "Be", "note": "It takes the site C 2a, beside 4 Si (quasi-cubic). Another site or form lies close, and the other methods might prefer it. In HSE06, r²SCAN, TASK and LAK it has a moment. In HSE06, r²SCAN, TASK and LAK a band edge isn't well defined.", "HSE06": 0.0, "r²SCAN": 0.0, "TASK": 0.0, "LAK": 0.0}, {"member": "B", "note": "It takes the site C 2a, beside 4 Si (quasi-cubic). Another site or form lies close, and the other methods might prefer it. In HSE06, TASK and LAK it has a moment. In HSE06, r²SCAN, TASK and LAK its carriers are neither clearly free nor clearly bound. In HSE06, r²SCAN, TASK and LAK a band edge isn't well defined."}, {"member": "N", "note": "It takes the site C 2b, beside 4 Si (hexagonal). Another site or form lies close, and the other methods might prefer it.", "HSE06": 1.0, "r²SCAN": 1.0, "TASK": 1.0, "LAK": 1.0}, {"member": "O", "note": "It takes the site C 2a, beside 4 Si (quasi-cubic). It lowers its site's symmetry to the point group m. Another site or form lies close, and the other methods might prefer it. In HSE06, r²SCAN, TASK and LAK other states lie between the host's edges, so the cell's own gap is narrower.", "HSE06": 0.0, "r²SCAN": 0.0, "TASK": 0.0, "LAK": 0.0}, {"member": "Mg", "note": "It takes the site C 2a, beside 4 Si (quasi-cubic). It lowers its site's symmetry to the point group 1. Another site or form lies close, and the other methods might prefer it. In HSE06, r²SCAN, TASK and LAK other states lie between the host's edges, so the cell's own gap is narrower.", "HSE06": 0.0, "r²SCAN": 0.0, "TASK": 0.0, "LAK": 0.0}, {"member": "Al", "note": "It takes the site C 2a, beside 4 Si (quasi-cubic). Another site or form lies close, and the other methods might prefer it. In HSE06, r²SCAN, TASK and LAK it has a moment.", "HSE06": 0.0, "r²SCAN": 0.0, "TASK": 0.0, "LAK": 0.0}, {"member": "P", "note": "It takes the site C 2b, beside 4 Si (hexagonal). Another site or form lies close, and the other methods might prefer it.", "HSE06": 1.0, "r²SCAN": 1.0, "TASK": 1.0, "LAK": 1.0}, {"member": "S", "note": "It takes the site C 2b, beside 4 Si (hexagonal). It lowers its site's symmetry to the point group m. Another site or form lies close, and the other methods might prefer it. In HSE06, r²SCAN, TASK and LAK a band edge isn't well defined.", "HSE06": 0.0, "r²SCAN": 0.0, "TASK": 0.0, "LAK": 0.0}, {"member": "Ti", "note": "It takes the site C 2a, beside 4 Si (quasi-cubic). It lowers its site's symmetry to the point group m. In r²SCAN, TASK and LAK a band edge isn't well defined. In HSE06 other states lie between the host's edges, so the cell's own gap is narrower.", "HSE06": 0.0, "r²SCAN": 0.0, "TASK": 0.0, "LAK": 0.0}, {"member": "V", "note": "It takes the site C 2b, beside 4 Si (hexagonal). It lowers its site's symmetry to the point group m. Another site or form lies close, and the other methods might prefer it. In HSE06, r²SCAN, TASK and LAK it has a moment. In HSE06, r²SCAN, TASK and LAK other states lie between the host's edges, so the cell's own gap is narrower.", "HSE06": 0.0, "r²SCAN": 0.0, "TASK": 0.0, "LAK": 0.0}, {"member": "Mn", "note": "It takes the site C 2b, beside 4 Si (hexagonal). It lowers its site's symmetry to the point group m. Another site or form lies close, and the other methods might prefer it. In HSE06, r²SCAN, TASK and LAK it has a moment. In HSE06 and TASK a band edge isn't well defined. In r²SCAN and LAK other states lie between the host's edges, so the cell's own gap is narrower.", "HSE06": 0.0, "r²SCAN": 0.0, "TASK": 0.0, "LAK": 0.0}, {"member": "Zn", "note": "It takes the site C 2b, beside 4 Si (hexagonal). Another site or form lies close, and the other methods might prefer it. In HSE06 and LAK it has a moment. In HSE06 and LAK other states lie between the host's edges, so the cell's own gap is narrower.", "HSE06": 0.0, "r²SCAN": 0.0, "TASK": 0.0, "LAK": 0.0}, {"member": "Ga", "note": "It takes the site C 2b, beside 4 Si (hexagonal). Another site or form lies close, and the other methods might prefer it. In HSE06, r²SCAN, TASK and LAK it has a moment. In HSE06, r²SCAN, TASK and LAK a band edge isn't well defined.", "HSE06": 0.0, "r²SCAN": 0.0, "TASK": 0.0, "LAK": 0.0}, {"member": "Ge", "note": "It takes the site C 2a, beside 4 Si (quasi-cubic). Another site or form lies close, and the other methods might prefer it. In HSE06, r²SCAN, TASK and LAK a band edge isn't well defined.", "HSE06": 0.0, "r²SCAN": 0.0, "TASK": 0.0, "LAK": 0.0}, {"member": "As", "note": "It takes the site C 2b, beside 4 Si (hexagonal). Another site or form lies close, and the other methods might prefer it.", "HSE06": 1.0, "r²SCAN": 1.0, "TASK": 1.0, "LAK": 1.0}, {"member": "Se", "note": "It takes the site C 2b, beside 4 Si (hexagonal). It lowers its site's symmetry to the point group m. Another site or form lies close, and the other methods might prefer it. In HSE06, r²SCAN, TASK and LAK a band edge isn't well defined.", "HSE06": 0.0, "r²SCAN": 0.0, "TASK": 0.0, "LAK": 0.0}, {"member": "Cd", "note": "It takes the site C 2b, beside 4 Si (hexagonal). Another site or form lies close, and the other methods might prefer it. ", "HSE06": 0.0, "r²SCAN": 0.0, "TASK": 0.0, "LAK": 0.0}, {"member": "In", "note": "It takes the site C 2b, beside 4 Si (hexagonal). Another site or form lies close, and the other methods might prefer it. In HSE06, r²SCAN, TASK and LAK it has a moment.", "HSE06": 0.0, "r²SCAN": 0.0, "TASK": 0.0, "LAK": 0.0}, {"member": "Sn", "note": "It takes the site C 2b, beside 4 Si (hexagonal). Another site or form lies close, and the other methods might prefer it. In HSE06, r²SCAN, TASK and LAK a band edge isn't well defined.", "HSE06": 0.0, "r²SCAN": 0.0, "TASK": 0.0, "LAK": 0.0}, {"member": "Sb", "note": "It takes the site C 2b, beside 4 Si (hexagonal). Another site or form lies close, and the other methods might prefer it. In HSE06, r²SCAN, TASK and LAK a band edge isn't well defined. In TASK and LAK it mixes so much with the band that its mass is rough.", "HSE06": 1.0, "r²SCAN": 1.0, "TASK": 1.0, "LAK": 1.0}, {"member": "Te", "note": "It takes the site C 2b, beside 4 Si (hexagonal). It lowers its site's symmetry to the point group m. Another site or form lies close, and the other methods might prefer it. In HSE06, r²SCAN, TASK and LAK a band edge isn't well defined.", "HSE06": 0.0, "r²SCAN": 0.0, "TASK": 0.0, "LAK": 0.0}, {"member": "Tl", "note": "It takes the site C 2b, beside 4 Si (hexagonal). Another site or form lies close, and the other methods might prefer it. In HSE06, TASK and LAK it has a moment. ", "HSE06": 0.0, "r²SCAN": 0.0, "TASK": 0.0, "LAK": 0.0}, {"member": "Pb", "note": "It takes the site C 2b, beside 4 Si (hexagonal). Another site or form lies close, and the other methods might prefer it. In HSE06, r²SCAN, TASK and LAK other states lie between the host's edges, so the cell's own gap is narrower.", "HSE06": 0.0, "r²SCAN": 0.0, "TASK": 0.0, "LAK": 0.0}, {"member": "Bi", "note": "It takes the site C 2b, beside 4 Si (hexagonal). Another site or form lies close, and the other methods might prefer it. In TASK and LAK it has a moment. In LAK its carriers are neither clearly free nor clearly bound. In HSE06 its free carriers couldn't be counted reliably. In HSE06, r²SCAN, TASK and LAK a band edge isn't well defined.", "r²SCAN": 1.0, "TASK": 1.0}], "agreement": {"margin": 0.15, "all methods": {"on_each_member's_sign": {"agree": 5, "disagree": 0, "too_close_to_tell": 18}, "on_each_pair's_order": {"agree": 90, "disagree": 0, "too_close_to_tell": 163}}, "TASK against r²SCAN": {"on_each_member's_sign": {"agree": 5, "disagree": 0, "too_close_to_tell": 18}, "on_each_pair's_order": {"agree": 90, "disagree": 0, "too_close_to_tell": 163}, "mean_difference": 0.0, "mean_absolute_difference_as_percent_of_the_mean_size": 0.0, "mean_absolute_difference_in_changes_between_members_as_percent_of_their_mean_size": 0.0}, "HSE06 against r²SCAN": {"on_each_member's_sign": {"agree": 4, "disagree": 0, "too_close_to_tell": 18}, "on_each_pair's_order": {"agree": 72, "disagree": 0, "too_close_to_tell": 159}, "mean_difference": 0.0, "mean_absolute_difference_as_percent_of_the_mean_size": 0.0, "mean_absolute_difference_in_changes_between_members_as_percent_of_their_mean_size": 0.0}, "LAK against r²SCAN": {"on_each_member's_sign": {"agree": 4, "disagree": 0, "too_close_to_tell": 18}, "on_each_pair's_order": {"agree": 72, "disagree": 0, "too_close_to_tell": 159}, "mean_difference": 0.0, "mean_absolute_difference_as_percent_of_the_mean_size": 0.0, "mean_absolute_difference_in_changes_between_members_as_percent_of_their_mean_size": 0.0}}}, {"quantity": "the gap between the cell's own filled and empty bands, at the undoped lattice, in eV", "methods_and_checks": ["Plane-wave PAW calculations in VASP 6.6.1 (our patched build) of ordered supercells with the undoped lattice, on r²SCAN's structures (with rVV10 in a layered host), with no spin–orbit coupling. Our own script unfolds their bands onto the host's. It's over the k-points that were run, and counts the dopant's own bands. It's negative where they overlap, and isn't given where the carriers are clearly free or a band is partly filled."], "members": [{"member": "Be", "note": "It takes the site C 2a, beside 4 Si (quasi-cubic). Another site or form lies close, and the other methods might prefer it. In HSE06, r²SCAN, TASK and LAK it has a moment. In HSE06, r²SCAN, TASK and LAK a band edge isn't well defined.", "LAK": 0.031}, {"member": "B", "note": "It takes the site C 2a, beside 4 Si (quasi-cubic). Another site or form lies close, and the other methods might prefer it. In HSE06, TASK and LAK it has a moment. In HSE06, r²SCAN, TASK and LAK its carriers are neither clearly free nor clearly bound. In HSE06, r²SCAN, TASK and LAK a band edge isn't well defined."}, {"member": "N", "note": "It takes the site C 2b, beside 4 Si (hexagonal). Another site or form lies close, and the other methods might prefer it."}, {"member": "O", "note": "It takes the site C 2a, beside 4 Si (quasi-cubic). It lowers its site's symmetry to the point group m. Another site or form lies close, and the other methods might prefer it. In HSE06, r²SCAN, TASK and LAK other states lie between the host's edges, so the cell's own gap is narrower.", "HSE06": 1.811, "r²SCAN": 1.313, "TASK": 1.533, "LAK": 1.607}, {"member": "Mg", "note": "It takes the site C 2a, beside 4 Si (quasi-cubic). It lowers its site's symmetry to the point group 1. Another site or form lies close, and the other methods might prefer it. In HSE06, r²SCAN, TASK and LAK other states lie between the host's edges, so the cell's own gap is narrower.", "HSE06": 0.988, "r²SCAN": 0.574, "TASK": 0.739, "LAK": 0.713}, {"member": "Al", "note": "It takes the site C 2a, beside 4 Si (quasi-cubic). Another site or form lies close, and the other methods might prefer it. In HSE06, r²SCAN, TASK and LAK it has a moment."}, {"member": "P", "note": "It takes the site C 2b, beside 4 Si (hexagonal). Another site or form lies close, and the other methods might prefer it."}, {"member": "S", "note": "It takes the site C 2b, beside 4 Si (hexagonal). It lowers its site's symmetry to the point group m. Another site or form lies close, and the other methods might prefer it. In HSE06, r²SCAN, TASK and LAK a band edge isn't well defined.", "HSE06": 0.7, "r²SCAN": 0.318, "TASK": 0.537, "LAK": 0.563}, {"member": "Ti", "note": "It takes the site C 2a, beside 4 Si (quasi-cubic). It lowers its site's symmetry to the point group m. In r²SCAN, TASK and LAK a band edge isn't well defined. In HSE06 other states lie between the host's edges, so the cell's own gap is narrower.", "HSE06": 1.235, "r²SCAN": 0.732, "TASK": 0.886, "LAK": 0.899}, {"member": "V", "note": "It takes the site C 2b, beside 4 Si (hexagonal). It lowers its site's symmetry to the point group m. Another site or form lies close, and the other methods might prefer it. In HSE06, r²SCAN, TASK and LAK it has a moment. In HSE06, r²SCAN, TASK and LAK other states lie between the host's edges, so the cell's own gap is narrower.", "HSE06": 1.215, "r²SCAN": 0.592, "TASK": 0.76, "LAK": 0.74}, {"member": "Mn", "note": "It takes the site C 2b, beside 4 Si (hexagonal). It lowers its site's symmetry to the point group m. Another site or form lies close, and the other methods might prefer it. In HSE06, r²SCAN, TASK and LAK it has a moment. In HSE06 and TASK a band edge isn't well defined. In r²SCAN and LAK other states lie between the host's edges, so the cell's own gap is narrower.", "HSE06": 1.567, "r²SCAN": 0.905, "TASK": 0.893, "LAK": 1.076}, {"member": "Zn", "note": "It takes the site C 2b, beside 4 Si (hexagonal). Another site or form lies close, and the other methods might prefer it. In HSE06 and LAK it has a moment. In HSE06 and LAK other states lie between the host's edges, so the cell's own gap is narrower.", "HSE06": 0.263, "LAK": 0.054}, {"member": "Ga", "note": "It takes the site C 2b, beside 4 Si (hexagonal). Another site or form lies close, and the other methods might prefer it. In HSE06, r²SCAN, TASK and LAK it has a moment. In HSE06, r²SCAN, TASK and LAK a band edge isn't well defined."}, {"member": "Ge", "note": "It takes the site C 2a, beside 4 Si (quasi-cubic). Another site or form lies close, and the other methods might prefer it. In HSE06, r²SCAN, TASK and LAK a band edge isn't well defined.", "HSE06": 2.414, "r²SCAN": 1.923, "TASK": 2.233, "LAK": 2.281}, {"member": "As", "note": "It takes the site C 2b, beside 4 Si (hexagonal). Another site or form lies close, and the other methods might prefer it."}, {"member": "Se", "note": "It takes the site C 2b, beside 4 Si (hexagonal). It lowers its site's symmetry to the point group m. Another site or form lies close, and the other methods might prefer it. In HSE06, r²SCAN, TASK and LAK a band edge isn't well defined.", "HSE06": 0.723, "r²SCAN": 0.342, "TASK": 0.562, "LAK": 0.581}, {"member": "Cd", "note": "It takes the site C 2b, beside 4 Si (hexagonal). Another site or form lies close, and the other methods might prefer it. "}, {"member": "In", "note": "It takes the site C 2b, beside 4 Si (hexagonal). Another site or form lies close, and the other methods might prefer it. In HSE06, r²SCAN, TASK and LAK it has a moment."}, {"member": "Sn", "note": "It takes the site C 2b, beside 4 Si (hexagonal). Another site or form lies close, and the other methods might prefer it. In HSE06, r²SCAN, TASK and LAK a band edge isn't well defined.", "HSE06": 1.645, "r²SCAN": 1.17, "TASK": 1.385, "LAK": 1.451}, {"member": "Sb", "note": "It takes the site C 2b, beside 4 Si (hexagonal). Another site or form lies close, and the other methods might prefer it. In HSE06, r²SCAN, TASK and LAK a band edge isn't well defined. In TASK and LAK it mixes so much with the band that its mass is rough."}, {"member": "Te", "note": "It takes the site C 2b, beside 4 Si (hexagonal). It lowers its site's symmetry to the point group m. Another site or form lies close, and the other methods might prefer it. In HSE06, r²SCAN, TASK and LAK a band edge isn't well defined.", "HSE06": 0.713, "r²SCAN": 0.332, "TASK": 0.547, "LAK": 0.561}, {"member": "Tl", "note": "It takes the site C 2b, beside 4 Si (hexagonal). Another site or form lies close, and the other methods might prefer it. In HSE06, TASK and LAK it has a moment. "}, {"member": "Pb", "note": "It takes the site C 2b, beside 4 Si (hexagonal). Another site or form lies close, and the other methods might prefer it. In HSE06, r²SCAN, TASK and LAK other states lie between the host's edges, so the cell's own gap is narrower.", "HSE06": 1.421, "r²SCAN": 0.963, "TASK": 1.166, "LAK": 1.205}, {"member": "Bi", "note": "It takes the site C 2b, beside 4 Si (hexagonal). Another site or form lies close, and the other methods might prefer it. In TASK and LAK it has a moment. In LAK its carriers are neither clearly free nor clearly bound. In HSE06 its free carriers couldn't be counted reliably. In HSE06, r²SCAN, TASK and LAK a band edge isn't well defined.", "LAK": -0.08}], "agreement": {"margin": 0.01, "all methods": {"on_each_member's_sign": {"agree": 12, "disagree": 0}, "on_each_pair's_order": {"agree": 62, "disagree": 1, "too_close_to_tell": 3}}, "HSE06 against LAK": {"on_each_member's_sign": {"agree": 12, "disagree": 0}, "on_each_pair's_order": {"agree": 63, "disagree": 1, "too_close_to_tell": 2}, "mean_difference": 0.247, "mean_absolute_difference_as_percent_of_the_mean_size": 25.3, "mean_absolute_difference_in_changes_between_members_as_percent_of_their_mean_size": 20.3}, "r²SCAN against LAK": {"on_each_member's_sign": {"agree": 11, "disagree": 0}, "on_each_pair's_order": {"agree": 53, "disagree": 0, "too_close_to_tell": 2}, "mean_difference": -0.228, "mean_absolute_difference_as_percent_of_the_mean_size": 21.5, "mean_absolute_difference_in_changes_between_members_as_percent_of_their_mean_size": 13.1}, "TASK against LAK": {"on_each_member's_sign": {"agree": 11, "disagree": 0}, "on_each_pair's_order": {"agree": 53, "disagree": 0, "too_close_to_tell": 2}, "mean_difference": -0.0396, "mean_absolute_difference_as_percent_of_the_mean_size": 4.5, "mean_absolute_difference_in_changes_between_members_as_percent_of_their_mean_size": 10.0}}}, {"quantity": "the change in the gap between the host's band edges, at the undoped lattice, in eV", "methods_and_checks": ["Plane-wave PAW calculations in VASP 6.6.1 (our patched build) of ordered supercells with the undoped lattice, on r²SCAN's structures (with rVV10 in a layered host), with no spin–orbit coupling. Our own script unfolds their bands onto the host's. None of these functionals has the carriers' dynamical screening, which narrows a real doped crystal's gap, and only the hybrid has part of their exchange. The gap's narrowing by carriers missed our check: for Si in β-Ga₂O₃ and Zn in GaAs, HSE06 gave only about 12% of that inferred from measurements, and the meta-GGAs about 5%. For 11 isovalent dopants in tetrahedral hosts and In₂O₃, HSE06's change of gap, with the lattice free, always had the measured sign, and a median error of 0.02 eV, or 18% (15 to 34% in the meta-GGAs). It missed our check on the differences between one host's dopants. The array's shape matters. For 147 dopants in two shapes of cell, scaled to one concentration, r²SCAN's change of gap differed by a median of 0.012 eV (28% of it), and for one in ten by over 0.04 eV, or more than its own size. The edges are the host's own, at Γ and at M, and each is the mean of any states that the dopant splits, at one k-point of the cell. Its own states, a split-off one or another valley may lie further into the gap."], "members": [{"member": "Be", "note": "It takes the site C 2a, beside 4 Si (quasi-cubic). Another site or form lies close, and the other methods might prefer it. In HSE06, r²SCAN, TASK and LAK it has a moment. In HSE06, r²SCAN, TASK and LAK a band edge isn't well defined."}, {"member": "B", "note": "It takes the site C 2a, beside 4 Si (quasi-cubic). Another site or form lies close, and the other methods might prefer it. In HSE06, TASK and LAK it has a moment. In HSE06, r²SCAN, TASK and LAK its carriers are neither clearly free nor clearly bound. In HSE06, r²SCAN, TASK and LAK a band edge isn't well defined."}, {"member": "N", "note": "It takes the site C 2b, beside 4 Si (hexagonal). Another site or form lies close, and the other methods might prefer it.", "HSE06": -0.003, "r²SCAN": 0.017, "TASK": -0.002, "LAK": -0.003}, {"member": "O", "note": "It takes the site C 2a, beside 4 Si (quasi-cubic). It lowers its site's symmetry to the point group m. Another site or form lies close, and the other methods might prefer it. In HSE06, r²SCAN, TASK and LAK other states lie between the host's edges, so the cell's own gap is narrower.", "HSE06": 0.071, "r²SCAN": 0.065, "TASK": 0.066, "LAK": 0.043}, {"member": "Mg", "note": "It takes the site C 2a, beside 4 Si (quasi-cubic). It lowers its site's symmetry to the point group 1. Another site or form lies close, and the other methods might prefer it. In HSE06, r²SCAN, TASK and LAK other states lie between the host's edges, so the cell's own gap is narrower.", "HSE06": 0.301, "r²SCAN": 0.292, "TASK": 0.282, "LAK": 0.237}, {"member": "Al", "note": "It takes the site C 2a, beside 4 Si (quasi-cubic). Another site or form lies close, and the other methods might prefer it. In HSE06, r²SCAN, TASK and LAK it has a moment.", "HSE06": 0.248, "r²SCAN": 0.248, "TASK": 0.251, "LAK": 0.223}, {"member": "P", "note": "It takes the site C 2b, beside 4 Si (hexagonal). Another site or form lies close, and the other methods might prefer it.", "HSE06": -0.178, "r²SCAN": -0.135, "TASK": -0.175, "LAK": -0.177}, {"member": "S", "note": "It takes the site C 2b, beside 4 Si (hexagonal). It lowers its site's symmetry to the point group m. Another site or form lies close, and the other methods might prefer it. In HSE06, r²SCAN, TASK and LAK a band edge isn't well defined."}, {"member": "Ti", "note": "It takes the site C 2a, beside 4 Si (quasi-cubic). It lowers its site's symmetry to the point group m. In r²SCAN, TASK and LAK a band edge isn't well defined. In HSE06 other states lie between the host's edges, so the cell's own gap is narrower.", "HSE06": 0.146}, {"member": "V", "note": "It takes the site C 2b, beside 4 Si (hexagonal). It lowers its site's symmetry to the point group m. Another site or form lies close, and the other methods might prefer it. In HSE06, r²SCAN, TASK and LAK it has a moment. In HSE06, r²SCAN, TASK and LAK other states lie between the host's edges, so the cell's own gap is narrower.", "HSE06": 0.094, "r²SCAN": 0.072, "TASK": 0.048, "LAK": 0.019}, {"member": "Mn", "note": "It takes the site C 2b, beside 4 Si (hexagonal). It lowers its site's symmetry to the point group m. Another site or form lies close, and the other methods might prefer it. In HSE06, r²SCAN, TASK and LAK it has a moment. In HSE06 and TASK a band edge isn't well defined. In r²SCAN and LAK other states lie between the host's edges, so the cell's own gap is narrower.", "r²SCAN": -0.03, "LAK": -0.112}, {"member": "Zn", "note": "It takes the site C 2b, beside 4 Si (hexagonal). Another site or form lies close, and the other methods might prefer it. In HSE06 and LAK it has a moment. In HSE06 and LAK other states lie between the host's edges, so the cell's own gap is narrower.", "HSE06": 0.221, "r²SCAN": 0.221, "TASK": 0.215, "LAK": 0.187}, {"member": "Ga", "note": "It takes the site C 2b, beside 4 Si (hexagonal). Another site or form lies close, and the other methods might prefer it. In HSE06, r²SCAN, TASK and LAK it has a moment. In HSE06, r²SCAN, TASK and LAK a band edge isn't well defined."}, {"member": "Ge", "note": "It takes the site C 2a, beside 4 Si (quasi-cubic). Another site or form lies close, and the other methods might prefer it. In HSE06, r²SCAN, TASK and LAK a band edge isn't well defined."}, {"member": "As", "note": "It takes the site C 2b, beside 4 Si (hexagonal). Another site or form lies close, and the other methods might prefer it.", "HSE06": -0.284, "r²SCAN": -0.225, "TASK": -0.27, "LAK": -0.285}, {"member": "Se", "note": "It takes the site C 2b, beside 4 Si (hexagonal). It lowers its site's symmetry to the point group m. Another site or form lies close, and the other methods might prefer it. In HSE06, r²SCAN, TASK and LAK a band edge isn't well defined."}, {"member": "Cd", "note": "It takes the site C 2b, beside 4 Si (hexagonal). Another site or form lies close, and the other methods might prefer it. ", "HSE06": 0.265, "r²SCAN": 0.268, "TASK": 0.25, "LAK": 0.208}, {"member": "In", "note": "It takes the site C 2b, beside 4 Si (hexagonal). Another site or form lies close, and the other methods might prefer it. In HSE06, r²SCAN, TASK and LAK it has a moment.", "HSE06": 0.19, "r²SCAN": 0.187, "TASK": 0.168, "LAK": 0.133}, {"member": "Sn", "note": "It takes the site C 2b, beside 4 Si (hexagonal). Another site or form lies close, and the other methods might prefer it. In HSE06, r²SCAN, TASK and LAK a band edge isn't well defined."}, {"member": "Sb", "note": "It takes the site C 2b, beside 4 Si (hexagonal). Another site or form lies close, and the other methods might prefer it. In HSE06, r²SCAN, TASK and LAK a band edge isn't well defined. In TASK and LAK it mixes so much with the band that its mass is rough."}, {"member": "Te", "note": "It takes the site C 2b, beside 4 Si (hexagonal). It lowers its site's symmetry to the point group m. Another site or form lies close, and the other methods might prefer it. In HSE06, r²SCAN, TASK and LAK a band edge isn't well defined."}, {"member": "Tl", "note": "It takes the site C 2b, beside 4 Si (hexagonal). Another site or form lies close, and the other methods might prefer it. In HSE06, TASK and LAK it has a moment. ", "HSE06": 0.202, "r²SCAN": 0.199, "TASK": 0.178, "LAK": 0.143}, {"member": "Pb", "note": "It takes the site C 2b, beside 4 Si (hexagonal). Another site or form lies close, and the other methods might prefer it. In HSE06, r²SCAN, TASK and LAK other states lie between the host's edges, so the cell's own gap is narrower.", "HSE06": 0.155, "r²SCAN": 0.148, "TASK": 0.128, "LAK": 0.096}, {"member": "Bi", "note": "It takes the site C 2b, beside 4 Si (hexagonal). Another site or form lies close, and the other methods might prefer it. In TASK and LAK it has a moment. In LAK its carriers are neither clearly free nor clearly bound. In HSE06 its free carriers couldn't be counted reliably. In HSE06, r²SCAN, TASK and LAK a band edge isn't well defined."}], "agreement": {"margin": 0.01, "all methods": {"on_each_member's_sign": {"agree": 12, "disagree": 0, "too_close_to_tell": 1}, "on_each_pair's_order": {"agree": 75, "disagree": 2, "too_close_to_tell": 1}}, "r²SCAN against HSE06": {"on_each_member's_sign": {"agree": 11, "disagree": 0, "too_close_to_tell": 1}, "on_each_pair's_order": {"agree": 65, "disagree": 0, "too_close_to_tell": 1}, "mean_difference": 0.00625, "mean_absolute_difference_as_percent_of_the_mean_size": 7.9, "mean_absolute_difference_in_changes_between_members_as_percent_of_their_mean_size": 12.1}, "LAK against HSE06": {"on_each_member's_sign": {"agree": 11, "disagree": 0, "too_close_to_tell": 1}, "on_each_pair's_order": {"agree": 63, "disagree": 2, "too_close_to_tell": 1}, "mean_difference": -0.0382, "mean_absolute_difference_as_percent_of_the_mean_size": 20.8, "mean_absolute_difference_in_changes_between_members_as_percent_of_their_mean_size": 15.8}, "TASK against HSE06": {"on_each_member's_sign": {"agree": 11, "disagree": 0, "too_close_to_tell": 1}, "on_each_pair's_order": {"agree": 63, "disagree": 1, "too_close_to_tell": 2}, "mean_difference": -0.0119, "mean_absolute_difference_as_percent_of_the_mean_size": 8.4, "mean_absolute_difference_in_changes_between_members_as_percent_of_their_mean_size": 9.7}}}, {"quantity": "the change in the gap once the lattice is free, in eV", "methods_and_checks": ["Plane-wave PAW calculations in VASP 6.6.1 (our patched build) of ordered supercells with the undoped lattice, on r²SCAN's structures (with rVV10 in a layered host), with no spin–orbit coupling. Our own script unfolds their bands onto the host's. None of these functionals has the carriers' dynamical screening, which narrows a real doped crystal's gap, and only the hybrid has part of their exchange. The gap's narrowing by carriers missed our check: for Si in β-Ga₂O₃ and Zn in GaAs, HSE06 gave only about 12% of that inferred from measurements, and the meta-GGAs about 5%. For 11 isovalent dopants in tetrahedral hosts and In₂O₃, HSE06's change of gap, with the lattice free, always had the measured sign, and a median error of 0.02 eV, or 18% (15 to 34% in the meta-GGAs). It missed our check on the differences between one host's dopants. The array's shape matters. For 147 dopants in two shapes of cell, scaled to one concentration, r²SCAN's change of gap differed by a median of 0.012 eV (28% of it), and for one in ten by over 0.04 eV, or more than its own size. The edges are the host's own, at Γ and at M, and each is the mean of any states that the dopant splits, at one k-point of the cell. Its own states, a split-off one or another valley may lie further into the gap. To that is added the undoped host's change of gap, in r²SCAN, under the strain that would free the doped cell."], "members": [{"member": "Be", "note": "It takes the site C 2a, beside 4 Si (quasi-cubic). Another site or form lies close, and the other methods might prefer it. In HSE06, r²SCAN, TASK and LAK it has a moment. In HSE06, r²SCAN, TASK and LAK a band edge isn't well defined."}, {"member": "B", "note": "It takes the site C 2a, beside 4 Si (quasi-cubic). Another site or form lies close, and the other methods might prefer it. In HSE06, TASK and LAK it has a moment. In HSE06, r²SCAN, TASK and LAK its carriers are neither clearly free nor clearly bound. In HSE06, r²SCAN, TASK and LAK a band edge isn't well defined."}, {"member": "N", "note": "It takes the site C 2b, beside 4 Si (hexagonal). Another site or form lies close, and the other methods might prefer it.", "HSE06": 0.001, "r²SCAN": 0.021, "TASK": 0.001, "LAK": 0.0}, {"member": "O", "note": "It takes the site C 2a, beside 4 Si (quasi-cubic). It lowers its site's symmetry to the point group m. Another site or form lies close, and the other methods might prefer it. In HSE06, r²SCAN, TASK and LAK other states lie between the host's edges, so the cell's own gap is narrower.", "HSE06": 0.056, "r²SCAN": 0.05, "TASK": 0.051, "LAK": 0.028}, {"member": "Mg", "note": "It takes the site C 2a, beside 4 Si (quasi-cubic). It lowers its site's symmetry to the point group 1. Another site or form lies close, and the other methods might prefer it. In HSE06, r²SCAN, TASK and LAK other states lie between the host's edges, so the cell's own gap is narrower.", "HSE06": 0.27, "r²SCAN": 0.262, "TASK": 0.252, "LAK": 0.206}, {"member": "Al", "note": "It takes the site C 2a, beside 4 Si (quasi-cubic). Another site or form lies close, and the other methods might prefer it. In HSE06, r²SCAN, TASK and LAK it has a moment.", "HSE06": 0.212, "r²SCAN": 0.211, "TASK": 0.215, "LAK": 0.187}, {"member": "P", "note": "It takes the site C 2b, beside 4 Si (hexagonal). Another site or form lies close, and the other methods might prefer it.", "HSE06": -0.188, "r²SCAN": -0.145, "TASK": -0.185, "LAK": -0.187}, {"member": "S", "note": "It takes the site C 2b, beside 4 Si (hexagonal). It lowers its site's symmetry to the point group m. Another site or form lies close, and the other methods might prefer it. In HSE06, r²SCAN, TASK and LAK a band edge isn't well defined."}, {"member": "Ti", "note": "It takes the site C 2a, beside 4 Si (quasi-cubic). It lowers its site's symmetry to the point group m. In r²SCAN, TASK and LAK a band edge isn't well defined. In HSE06 other states lie between the host's edges, so the cell's own gap is narrower.", "HSE06": 0.098}, {"member": "V", "note": "It takes the site C 2b, beside 4 Si (hexagonal). It lowers its site's symmetry to the point group m. Another site or form lies close, and the other methods might prefer it. In HSE06, r²SCAN, TASK and LAK it has a moment. In HSE06, r²SCAN, TASK and LAK other states lie between the host's edges, so the cell's own gap is narrower.", "HSE06": 0.058, "r²SCAN": 0.036, "TASK": 0.012, "LAK": -0.017}, {"member": "Mn", "note": "It takes the site C 2b, beside 4 Si (hexagonal). It lowers its site's symmetry to the point group m. Another site or form lies close, and the other methods might prefer it. In HSE06, r²SCAN, TASK and LAK it has a moment. In HSE06 and TASK a band edge isn't well defined. In r²SCAN and LAK other states lie between the host's edges, so the cell's own gap is narrower.", "r²SCAN": -0.06, "LAK": -0.141}, {"member": "Zn", "note": "It takes the site C 2b, beside 4 Si (hexagonal). Another site or form lies close, and the other methods might prefer it. In HSE06 and LAK it has a moment. In HSE06 and LAK other states lie between the host's edges, so the cell's own gap is narrower.", "HSE06": 0.173, "r²SCAN": 0.173, "TASK": 0.167, "LAK": 0.139}, {"member": "Ga", "note": "It takes the site C 2b, beside 4 Si (hexagonal). Another site or form lies close, and the other methods might prefer it. In HSE06, r²SCAN, TASK and LAK it has a moment. In HSE06, r²SCAN, TASK and LAK a band edge isn't well defined."}, {"member": "Ge", "note": "It takes the site C 2a, beside 4 Si (quasi-cubic). Another site or form lies close, and the other methods might prefer it. In HSE06, r²SCAN, TASK and LAK a band edge isn't well defined."}, {"member": "As", "note": "It takes the site C 2b, beside 4 Si (hexagonal). Another site or form lies close, and the other methods might prefer it.", "HSE06": -0.296, "r²SCAN": -0.237, "TASK": -0.283, "LAK": -0.298}, {"member": "Se", "note": "It takes the site C 2b, beside 4 Si (hexagonal). It lowers its site's symmetry to the point group m. Another site or form lies close, and the other methods might prefer it. In HSE06, r²SCAN, TASK and LAK a band edge isn't well defined."}, {"member": "Cd", "note": "It takes the site C 2b, beside 4 Si (hexagonal). Another site or form lies close, and the other methods might prefer it. ", "HSE06": 0.214, "r²SCAN": 0.217, "TASK": 0.199, "LAK": 0.157}, {"member": "In", "note": "It takes the site C 2b, beside 4 Si (hexagonal). Another site or form lies close, and the other methods might prefer it. In HSE06, r²SCAN, TASK and LAK it has a moment.", "HSE06": 0.152, "r²SCAN": 0.149, "TASK": 0.13, "LAK": 0.095}, {"member": "Sn", "note": "It takes the site C 2b, beside 4 Si (hexagonal). Another site or form lies close, and the other methods might prefer it. In HSE06, r²SCAN, TASK and LAK a band edge isn't well defined."}, {"member": "Sb", "note": "It takes the site C 2b, beside 4 Si (hexagonal). Another site or form lies close, and the other methods might prefer it. In HSE06, r²SCAN, TASK and LAK a band edge isn't well defined. In TASK and LAK it mixes so much with the band that its mass is rough."}, {"member": "Te", "note": "It takes the site C 2b, beside 4 Si (hexagonal). It lowers its site's symmetry to the point group m. Another site or form lies close, and the other methods might prefer it. In HSE06, r²SCAN, TASK and LAK a band edge isn't well defined."}, {"member": "Tl", "note": "It takes the site C 2b, beside 4 Si (hexagonal). Another site or form lies close, and the other methods might prefer it. In HSE06, TASK and LAK it has a moment. ", "HSE06": 0.163, "r²SCAN": 0.161, "TASK": 0.14, "LAK": 0.104}, {"member": "Pb", "note": "It takes the site C 2b, beside 4 Si (hexagonal). Another site or form lies close, and the other methods might prefer it. In HSE06, r²SCAN, TASK and LAK other states lie between the host's edges, so the cell's own gap is narrower.", "HSE06": 0.134, "r²SCAN": 0.127, "TASK": 0.107, "LAK": 0.075}, {"member": "Bi", "note": "It takes the site C 2b, beside 4 Si (hexagonal). Another site or form lies close, and the other methods might prefer it. In TASK and LAK it has a moment. In LAK its carriers are neither clearly free nor clearly bound. In HSE06 its free carriers couldn't be counted reliably. In HSE06, r²SCAN, TASK and LAK a band edge isn't well defined."}], "agreement": {"margin": 0.01, "all methods": {"on_each_member's_sign": {"agree": 11, "disagree": 1, "too_close_to_tell": 1}, "on_each_pair's_order": {"agree": 73, "disagree": 1, "too_close_to_tell": 4}}, "r²SCAN against HSE06": {"on_each_member's_sign": {"agree": 11, "disagree": 0, "too_close_to_tell": 1}, "on_each_pair's_order": {"agree": 63, "disagree": 0, "too_close_to_tell": 3}, "mean_difference": 0.00633, "mean_absolute_difference_as_percent_of_the_mean_size": 9.1, "mean_absolute_difference_in_changes_between_members_as_percent_of_their_mean_size": 13.0}, "LAK against HSE06": {"on_each_member's_sign": {"agree": 10, "disagree": 1, "too_close_to_tell": 1}, "on_each_pair's_order": {"agree": 61, "disagree": 1, "too_close_to_tell": 4}, "mean_difference": -0.0383, "mean_absolute_difference_as_percent_of_the_mean_size": 24.1, "mean_absolute_difference_in_changes_between_members_as_percent_of_their_mean_size": 17.0}, "TASK against HSE06": {"on_each_member's_sign": {"agree": 11, "disagree": 0, "too_close_to_tell": 1}, "on_each_pair's_order": {"agree": 62, "disagree": 0, "too_close_to_tell": 4}, "mean_difference": -0.0119, "mean_absolute_difference_as_percent_of_the_mean_size": 9.4, "mean_absolute_difference_in_changes_between_members_as_percent_of_their_mean_size": 10.3}}}, {"quantity": "the lattice's mean linear strain over the dopants' density, in Å³", "methods_and_checks": ["r²SCAN in VASP 6.6.1 (our patched build): the stress of an ordered supercell, relaxed at the undoped lattice, over the host's stiffness. Against measured lattices, for 17 dopants in Si, Ge, diamond, GaAs, GaSb and two oxides, the median error in the strain over the dopants' density was 0.25 Å³, or 9%, with every sign right, which passed our check. In those oxides, Nb's in SrTiO₃ was 1% too large, and Sn's in In₂O₃ 37% too small. It has no layered host."], "members": [{"member": "Be", "note": "It takes the site C 2a, beside 4 Si (quasi-cubic). Another site or form lies close, and the other methods might prefer it. In HSE06, r²SCAN, TASK and LAK it has a moment. In HSE06, r²SCAN, TASK and LAK a band edge isn't well defined.", "r²SCAN": 3.12}, {"member": "B", "note": "It takes the site C 2a, beside 4 Si (quasi-cubic). Another site or form lies close, and the other methods might prefer it. In HSE06, TASK and LAK it has a moment. In HSE06, r²SCAN, TASK and LAK its carriers are neither clearly free nor clearly bound. In HSE06, r²SCAN, TASK and LAK a band edge isn't well defined.", "r²SCAN": 1.6}, {"member": "N", "note": "It takes the site C 2b, beside 4 Si (hexagonal). Another site or form lies close, and the other methods might prefer it.", "r²SCAN": -0.7}, {"member": "O", "note": "It takes the site C 2a, beside 4 Si (quasi-cubic). It lowers its site's symmetry to the point group m. Another site or form lies close, and the other methods might prefer it. In HSE06, r²SCAN, TASK and LAK other states lie between the host's edges, so the cell's own gap is narrower.", "r²SCAN": 0.98}, {"member": "Mg", "note": "It takes the site C 2a, beside 4 Si (quasi-cubic). It lowers its site's symmetry to the point group 1. Another site or form lies close, and the other methods might prefer it. In HSE06, r²SCAN, TASK and LAK other states lie between the host's edges, so the cell's own gap is narrower.", "r²SCAN": 4.23}, {"member": "Al", "note": "It takes the site C 2a, beside 4 Si (quasi-cubic). Another site or form lies close, and the other methods might prefer it. In HSE06, r²SCAN, TASK and LAK it has a moment.", "r²SCAN": 6.21}, {"member": "P", "note": "It takes the site C 2b, beside 4 Si (hexagonal). Another site or form lies close, and the other methods might prefer it.", "r²SCAN": 4.17}, {"member": "S", "note": "It takes the site C 2b, beside 4 Si (hexagonal). It lowers its site's symmetry to the point group m. Another site or form lies close, and the other methods might prefer it. In HSE06, r²SCAN, TASK and LAK a band edge isn't well defined.", "r²SCAN": 3.68}, {"member": "Ti", "note": "It takes the site C 2a, beside 4 Si (quasi-cubic). It lowers its site's symmetry to the point group m. In r²SCAN, TASK and LAK a band edge isn't well defined. In HSE06 other states lie between the host's edges, so the cell's own gap is narrower.", "r²SCAN": 4.57}, {"member": "V", "note": "It takes the site C 2b, beside 4 Si (hexagonal). It lowers its site's symmetry to the point group m. Another site or form lies close, and the other methods might prefer it. In HSE06, r²SCAN, TASK and LAK it has a moment. In HSE06, r²SCAN, TASK and LAK other states lie between the host's edges, so the cell's own gap is narrower.", "r²SCAN": 3.04}, {"member": "Mn", "note": "It takes the site C 2b, beside 4 Si (hexagonal). It lowers its site's symmetry to the point group m. Another site or form lies close, and the other methods might prefer it. In HSE06, r²SCAN, TASK and LAK it has a moment. In HSE06 and TASK a band edge isn't well defined. In r²SCAN and LAK other states lie between the host's edges, so the cell's own gap is narrower.", "r²SCAN": 2.43}, {"member": "Zn", "note": "It takes the site C 2b, beside 4 Si (hexagonal). Another site or form lies close, and the other methods might prefer it. In HSE06 and LAK it has a moment. In HSE06 and LAK other states lie between the host's edges, so the cell's own gap is narrower.", "r²SCAN": 5.05}, {"member": "Ga", "note": "It takes the site C 2b, beside 4 Si (hexagonal). Another site or form lies close, and the other methods might prefer it. In HSE06, r²SCAN, TASK and LAK it has a moment. In HSE06, r²SCAN, TASK and LAK a band edge isn't well defined.", "r²SCAN": 5.65}, {"member": "Ge", "note": "It takes the site C 2a, beside 4 Si (quasi-cubic). Another site or form lies close, and the other methods might prefer it. In HSE06, r²SCAN, TASK and LAK a band edge isn't well defined.", "r²SCAN": 5.65}, {"member": "As", "note": "It takes the site C 2b, beside 4 Si (hexagonal). Another site or form lies close, and the other methods might prefer it.", "r²SCAN": 5.24}, {"member": "Se", "note": "It takes the site C 2b, beside 4 Si (hexagonal). It lowers its site's symmetry to the point group m. Another site or form lies close, and the other methods might prefer it. In HSE06, r²SCAN, TASK and LAK a band edge isn't well defined.", "r²SCAN": 4.95}, {"member": "Cd", "note": "It takes the site C 2b, beside 4 Si (hexagonal). Another site or form lies close, and the other methods might prefer it. ", "r²SCAN": 6.74}, {"member": "In", "note": "It takes the site C 2b, beside 4 Si (hexagonal). Another site or form lies close, and the other methods might prefer it. In HSE06, r²SCAN, TASK and LAK it has a moment.", "r²SCAN": 7.62}, {"member": "Sn", "note": "It takes the site C 2b, beside 4 Si (hexagonal). Another site or form lies close, and the other methods might prefer it. In HSE06, r²SCAN, TASK and LAK a band edge isn't well defined.", "r²SCAN": 8.12}, {"member": "Sb", "note": "It takes the site C 2b, beside 4 Si (hexagonal). Another site or form lies close, and the other methods might prefer it. In HSE06, r²SCAN, TASK and LAK a band edge isn't well defined. In TASK and LAK it mixes so much with the band that its mass is rough.", "r²SCAN": 7.8}, {"member": "Te", "note": "It takes the site C 2b, beside 4 Si (hexagonal). It lowers its site's symmetry to the point group m. Another site or form lies close, and the other methods might prefer it. In HSE06, r²SCAN, TASK and LAK a band edge isn't well defined.", "r²SCAN": 7.3}, {"member": "Tl", "note": "It takes the site C 2b, beside 4 Si (hexagonal). Another site or form lies close, and the other methods might prefer it. In HSE06, TASK and LAK it has a moment. ", "r²SCAN": 7.85}, {"member": "Pb", "note": "It takes the site C 2b, beside 4 Si (hexagonal). Another site or form lies close, and the other methods might prefer it. In HSE06, r²SCAN, TASK and LAK other states lie between the host's edges, so the cell's own gap is narrower.", "r²SCAN": 8.6}, {"member": "Bi", "note": "It takes the site C 2b, beside 4 Si (hexagonal). Another site or form lies close, and the other methods might prefer it. In TASK and LAK it has a moment. In LAK its carriers are neither clearly free nor clearly bound. In HSE06 its free carriers couldn't be counted reliably. In HSE06, r²SCAN, TASK and LAK a band edge isn't well defined.", "r²SCAN": 8.47}]}, {"quantity": "the Fermi level's depth into the conduction band, in eV", "methods_and_checks": ["Plane-wave PAW calculations in VASP 6.6.1 (our patched build) of ordered supercells with the undoped lattice, on r²SCAN's structures (with rVV10 in a layered host), with no spin–orbit coupling. Our own script unfolds their bands onto the host's. The rise of the absorption edge, or of the Fermi level over the valence edge, missed our check: for 10 donors in oxides and GaN, HSE06's was always above the measured one, by a median of 0.24 eV, or 82%, and the meta-GGAs' by 0.23 to 0.29 eV. It had the right order in 39 of the 41 pairs of one lab's samples that differ by over 0.05 eV. Between two shapes of cell, for 120 donors and acceptors in r²SCAN, the dopant's effect on the Fermi level differed by a median of 0.006 eV (2% of its depth), and for one in ten by over 0.04 eV (9%). Its effect on the mass differed by under 4% of the mass for nine in ten."], "members": [{"member": "N", "note": "It takes the site C 2b, beside 4 Si (hexagonal). Another site or form lies close, and the other methods might prefer it.", "HSE06": 0.324, "r²SCAN": 0.325, "TASK": 0.379, "LAK": 0.313}, {"member": "P", "note": "It takes the site C 2b, beside 4 Si (hexagonal). Another site or form lies close, and the other methods might prefer it.", "HSE06": 0.353, "r²SCAN": 0.346, "TASK": 0.393, "LAK": 0.329}, {"member": "As", "note": "It takes the site C 2b, beside 4 Si (hexagonal). Another site or form lies close, and the other methods might prefer it.", "HSE06": 0.342, "r²SCAN": 0.335, "TASK": 0.377, "LAK": 0.311}, {"member": "Sb", "note": "It takes the site C 2b, beside 4 Si (hexagonal). Another site or form lies close, and the other methods might prefer it. In HSE06, r²SCAN, TASK and LAK a band edge isn't well defined. In TASK and LAK it mixes so much with the band that its mass is rough.", "HSE06": 0.307, "r²SCAN": 0.301, "TASK": 0.326, "LAK": 0.259}], "agreement": {"margin": 0.03, "all methods": {"on_each_member's_sign": {"agree": 4, "disagree": 0}, "on_each_pair's_order": {"agree": 2, "disagree": 0, "too_close_to_tell": 4}}, "r²SCAN against HSE06": {"on_each_member's_sign": {"agree": 4, "disagree": 0}, "on_each_pair's_order": {"agree": 2, "disagree": 0, "too_close_to_tell": 4}, "mean_difference": -0.00475, "mean_absolute_difference_as_percent_of_the_mean_size": 1.6, "mean_absolute_difference_in_changes_between_members_as_percent_of_their_mean_size": null}, "TASK against HSE06": {"on_each_member's_sign": {"agree": 4, "disagree": 0}, "on_each_pair's_order": {"agree": 2, "disagree": 0, "too_close_to_tell": 4}, "mean_difference": 0.0373, "mean_absolute_difference_as_percent_of_the_mean_size": 11.2, "mean_absolute_difference_in_changes_between_members_as_percent_of_their_mean_size": null}, "LAK against HSE06": {"on_each_member's_sign": {"agree": 4, "disagree": 0}, "on_each_pair's_order": {"agree": 2, "disagree": 0, "too_close_to_tell": 4}, "mean_difference": -0.0285, "mean_absolute_difference_as_percent_of_the_mean_size": 8.6, "mean_absolute_difference_in_changes_between_members_as_percent_of_their_mean_size": null}}}, {"quantity": "the electrons' optical mass, in free electron masses", "methods_and_checks": ["Plane-wave PAW calculations in VASP 6.6.1 (our patched build) of ordered supercells with the undoped lattice, on r²SCAN's structures (with rVV10 in a layered host), with no spin–orbit coupling. Our own script unfolds their bands onto the host's. The masses missed our check against measured plasma energies: for 10 pairs of host and dopant, HSE06's median error was 32%, and the meta-GGAs' 19 to 34%. In HSE06, Mo in In₂O₃ got no mass, and counts as a miss. P in Ge was within 1%, Sn in In₂O₃ about 10% too light, C in GaAs 45% too heavy, and Nb in SrTiO₃ 65% too light. Two labs' masses for Al in ZnO themselves differ by a factor of 1.8. Between two shapes of cell, for 120 donors and acceptors in r²SCAN, the dopant's effect on the Fermi level differed by a median of 0.006 eV (2% of its depth), and for one in ten by over 0.04 eV (9%). Its effect on the mass differed by under 4% of the mass for nine in ten."], "members": [{"member": "N", "note": "It takes the site C 2b, beside 4 Si (hexagonal). Another site or form lies close, and the other methods might prefer it.", "HSE06": 0.446, "r²SCAN": 0.462, "TASK": 0.444, "LAK": 0.475}, {"member": "P", "note": "It takes the site C 2b, beside 4 Si (hexagonal). Another site or form lies close, and the other methods might prefer it.", "HSE06": 0.431, "r²SCAN": 0.449, "TASK": 0.434, "LAK": 0.462}, {"member": "As", "note": "It takes the site C 2b, beside 4 Si (hexagonal). Another site or form lies close, and the other methods might prefer it.", "HSE06": 0.427, "r²SCAN": 0.445, "TASK": 0.432, "LAK": 0.459}, {"member": "Sb", "note": "It takes the site C 2b, beside 4 Si (hexagonal). Another site or form lies close, and the other methods might prefer it. In HSE06, r²SCAN, TASK and LAK a band edge isn't well defined. In TASK and LAK it mixes so much with the band that its mass is rough.", "HSE06": 0.435, "r²SCAN": 0.454, "TASK": 0.444, "LAK": 0.473}], "agreement": {"margin": 0.04, "all methods": {"on_each_member's_sign": {"agree": 4, "disagree": 0}, "on_each_pair's_order": {"agree": 0, "disagree": 0, "too_close_to_tell": 6}}, "r²SCAN against HSE06": {"on_each_member's_sign": {"agree": 4, "disagree": 0}, "on_each_pair's_order": {"agree": 0, "disagree": 0, "too_close_to_tell": 6}, "mean_difference": 0.0178, "mean_absolute_difference_as_percent_of_the_mean_size": 4.1, "mean_absolute_difference_in_changes_between_members_as_percent_of_their_mean_size": null}, "TASK against HSE06": {"on_each_member's_sign": {"agree": 4, "disagree": 0}, "on_each_pair's_order": {"agree": 0, "disagree": 0, "too_close_to_tell": 6}, "mean_difference": 0.00375, "mean_absolute_difference_as_percent_of_the_mean_size": 1.1, "mean_absolute_difference_in_changes_between_members_as_percent_of_their_mean_size": null}, "LAK against HSE06": {"on_each_member's_sign": {"agree": 4, "disagree": 0}, "on_each_pair's_order": {"agree": 0, "disagree": 0, "too_close_to_tell": 6}, "mean_difference": 0.0325, "mean_absolute_difference_as_percent_of_the_mean_size": 7.5, "mean_absolute_difference_in_changes_between_members_as_percent_of_their_mean_size": null}}}, {"quantity": "the electrons' optical mass over that of the undoped host's rigid bands with as many, less one, in %", "methods_and_checks": ["Plane-wave PAW calculations in VASP 6.6.1 (our patched build) of ordered supercells with the undoped lattice, on r²SCAN's structures (with rVV10 in a layered host), with no spin–orbit coupling. Our own script unfolds their bands onto the host's. Between two shapes of cell, for 120 donors and acceptors in r²SCAN, the dopant's effect on the Fermi level differed by a median of 0.006 eV (2% of its depth), and for one in ten by over 0.04 eV (9%). Its effect on the mass differed by under 4% of the mass for nine in ten."], "members": [{"member": "N", "note": "It takes the site C 2b, beside 4 Si (hexagonal). Another site or form lies close, and the other methods might prefer it.", "HSE06": 3.0, "r²SCAN": 4.0, "TASK": 4.0, "LAK": 4.0}, {"member": "P", "note": "It takes the site C 2b, beside 4 Si (hexagonal). Another site or form lies close, and the other methods might prefer it.", "HSE06": 0.0, "r²SCAN": 1.0, "TASK": 2.0, "LAK": 2.0}, {"member": "As", "note": "It takes the site C 2b, beside 4 Si (hexagonal). Another site or form lies close, and the other methods might prefer it.", "HSE06": -1.0, "r²SCAN": 1.0, "TASK": 1.0, "LAK": 1.0}, {"member": "Sb", "note": "It takes the site C 2b, beside 4 Si (hexagonal). Another site or form lies close, and the other methods might prefer it. In HSE06, r²SCAN, TASK and LAK a band edge isn't well defined. In TASK and LAK it mixes so much with the band that its mass is rough.", "HSE06": 1.0, "r²SCAN": 3.0, "TASK": 4.0, "LAK": 4.0}], "agreement": {"margin": 8.0, "all methods": {"on_each_member's_sign": {"agree": 0, "disagree": 0, "too_close_to_tell": 4}, "on_each_pair's_order": {"agree": 0, "disagree": 0, "too_close_to_tell": 6}}, "r²SCAN against HSE06": {"on_each_member's_sign": {"agree": 0, "disagree": 0, "too_close_to_tell": 4}, "on_each_pair's_order": {"agree": 0, "disagree": 0, "too_close_to_tell": 6}, "mean_difference": 1.5, "mean_absolute_difference_as_percent_of_the_mean_size": null, "mean_absolute_difference_in_changes_between_members_as_percent_of_their_mean_size": null}, "TASK against HSE06": {"on_each_member's_sign": {"agree": 0, "disagree": 0, "too_close_to_tell": 4}, "on_each_pair's_order": {"agree": 0, "disagree": 0, "too_close_to_tell": 6}, "mean_difference": 2.0, "mean_absolute_difference_as_percent_of_the_mean_size": null, "mean_absolute_difference_in_changes_between_members_as_percent_of_their_mean_size": null}, "LAK against HSE06": {"on_each_member's_sign": {"agree": 0, "disagree": 0, "too_close_to_tell": 4}, "on_each_pair's_order": {"agree": 0, "disagree": 0, "too_close_to_tell": 6}, "mean_difference": 2.0, "mean_absolute_difference_as_percent_of_the_mean_size": null, "mean_absolute_difference_in_changes_between_members_as_percent_of_their_mean_size": null}}}, {"quantity": "the scattering potential for electrons, in eV Å³", "methods_and_checks": ["Plane-wave PAW calculations in VASP 6.6.1 (our patched build) of ordered supercells with the undoped lattice, on r²SCAN's structures (with rVV10 in a layered host), with no spin–orbit coupling. Our own script unfolds their bands onto the host's. The array folds host states near the conduction edge onto each other, and the dopant's self-consistent potential mixes them. The scattering potential is the root-mean-square matrix element between those that first become nearly level, about 0.40 eV from the edge and 0.79 Å⁻¹ apart, times the cell's volume. Where a second band is nearly level at the same wavevector, the mean includes the element with it too, which may be zero by symmetry. In the Born approximation the rate of scattering between them goes as its square. It isn't a mobility, and says nothing of scattering between other states. It's left out where the dopant mixes them strongly with further levels. It hasn't been checked against measurements."], "members": [{"member": "N", "note": "It takes the site C 2b, beside 4 Si (hexagonal). Another site or form lies close, and the other methods might prefer it.", "HSE06": 17.0, "r²SCAN": 15.0, "TASK": 20.0, "LAK": 20.0}, {"member": "P", "note": "It takes the site C 2b, beside 4 Si (hexagonal). Another site or form lies close, and the other methods might prefer it.", "HSE06": 44.0, "r²SCAN": 43.0, "TASK": 50.0, "LAK": 56.0}, {"member": "V", "note": "It takes the site C 2b, beside 4 Si (hexagonal). It lowers its site's symmetry to the point group m. Another site or form lies close, and the other methods might prefer it. In HSE06, r²SCAN, TASK and LAK it has a moment. In HSE06, r²SCAN, TASK and LAK other states lie between the host's edges, so the cell's own gap is narrower.", "r²SCAN": 100.0, "LAK": 120.0}, {"member": "Ge", "note": "It takes the site C 2a, beside 4 Si (quasi-cubic). Another site or form lies close, and the other methods might prefer it. In HSE06, r²SCAN, TASK and LAK a band edge isn't well defined.", "HSE06": 6.0, "r²SCAN": 8.0, "TASK": 11.0, "LAK": 14.0}, {"member": "As", "note": "It takes the site C 2b, beside 4 Si (hexagonal). Another site or form lies close, and the other methods might prefer it.", "HSE06": 70.0, "r²SCAN": 70.0, "TASK": 82.0, "LAK": 87.0}, {"member": "Sn", "note": "It takes the site C 2b, beside 4 Si (hexagonal). Another site or form lies close, and the other methods might prefer it. In HSE06, r²SCAN, TASK and LAK a band edge isn't well defined.", "HSE06": 64.0, "r²SCAN": 68.0, "TASK": 80.0, "LAK": 86.0}, {"member": "Sb", "note": "It takes the site C 2b, beside 4 Si (hexagonal). Another site or form lies close, and the other methods might prefer it. In HSE06, r²SCAN, TASK and LAK a band edge isn't well defined. In TASK and LAK it mixes so much with the band that its mass is rough.", "HSE06": 100.0, "r²SCAN": 100.0}, {"member": "Pb", "note": "It takes the site C 2b, beside 4 Si (hexagonal). Another site or form lies close, and the other methods might prefer it. In HSE06, r²SCAN, TASK and LAK other states lie between the host's edges, so the cell's own gap is narrower.", "HSE06": 76.0, "r²SCAN": 80.0, "TASK": 94.0}], "agreement": {"margin": 10.0, "all methods": {"on_each_member's_sign": {"agree": 7, "disagree": 0, "too_close_to_tell": 1}, "on_each_pair's_order": {"agree": 23, "disagree": 0, "too_close_to_tell": 3}}, "HSE06 against r²SCAN": {"on_each_member's_sign": {"agree": 6, "disagree": 0, "too_close_to_tell": 1}, "on_each_pair's_order": {"agree": 18, "disagree": 0, "too_close_to_tell": 3}, "mean_difference": -1.0, "mean_absolute_difference_as_percent_of_the_mean_size": 3.4, "mean_absolute_difference_in_changes_between_members_as_percent_of_their_mean_size": 6.9}, "TASK against r²SCAN": {"on_each_member's_sign": {"agree": 5, "disagree": 0, "too_close_to_tell": 1}, "on_each_pair's_order": {"agree": 12, "disagree": 0, "too_close_to_tell": 3}, "mean_difference": 8.83, "mean_absolute_difference_as_percent_of_the_mean_size": 18.7, "mean_absolute_difference_in_changes_between_members_as_percent_of_their_mean_size": 14.7}, "LAK against r²SCAN": {"on_each_member's_sign": {"agree": 5, "disagree": 0, "too_close_to_tell": 1}, "on_each_pair's_order": {"agree": 13, "disagree": 0, "too_close_to_tell": 2}, "mean_difference": 13.2, "mean_absolute_difference_as_percent_of_the_mean_size": 26.0, "mean_absolute_difference_in_changes_between_members_as_percent_of_their_mean_size": 17.7}}}, {"quantity": "the scattering potential for holes, in eV Å³", "methods_and_checks": ["Plane-wave PAW calculations in VASP 6.6.1 (our patched build) of ordered supercells with the undoped lattice, on r²SCAN's structures (with rVV10 in a layered host), with no spin–orbit coupling. Our own script unfolds their bands onto the host's. The array folds host states near the valence edge onto each other, and the dopant's self-consistent potential mixes them. The scattering potential is the root-mean-square matrix element between those that first become nearly level, about 0.27 eV from the edge and 0.79 Å⁻¹ apart, times the cell's volume. Where a second band is nearly level at the same wavevector, the mean includes the element with it too, which may be zero by symmetry. In the Born approximation the rate of scattering between them goes as its square. It isn't a mobility, and says nothing of scattering between other states. It's left out where the dopant mixes them strongly with further levels. It hasn't been checked against measurements."], "members": [{"member": "Mg", "note": "It takes the site C 2a, beside 4 Si (quasi-cubic). It lowers its site's symmetry to the point group 1. Another site or form lies close, and the other methods might prefer it. In HSE06, r²SCAN, TASK and LAK other states lie between the host's edges, so the cell's own gap is narrower.", "HSE06": 89.0, "r²SCAN": 89.0, "TASK": 94.0, "LAK": 88.0}, {"member": "Cd", "note": "It takes the site C 2b, beside 4 Si (hexagonal). Another site or form lies close, and the other methods might prefer it. ", "HSE06": 70.0, "r²SCAN": 68.0, "TASK": 73.0, "LAK": 67.0}, {"member": "In", "note": "It takes the site C 2b, beside 4 Si (hexagonal). Another site or form lies close, and the other methods might prefer it. In HSE06, r²SCAN, TASK and LAK it has a moment.", "HSE06": 84.0, "r²SCAN": 81.0, "TASK": 86.0, "LAK": 81.0}, {"member": "Tl", "note": "It takes the site C 2b, beside 4 Si (hexagonal). Another site or form lies close, and the other methods might prefer it. In HSE06, TASK and LAK it has a moment. ", "HSE06": 84.0, "r²SCAN": 81.0, "TASK": 86.0, "LAK": 81.0}], "agreement": {"margin": 10.0, "all methods": {"on_each_member's_sign": {"agree": 4, "disagree": 0}, "on_each_pair's_order": {"agree": 3, "disagree": 0, "too_close_to_tell": 3}}, "r²SCAN against HSE06": {"on_each_member's_sign": {"agree": 4, "disagree": 0}, "on_each_pair's_order": {"agree": 3, "disagree": 0, "too_close_to_tell": 3}, "mean_difference": -2.0, "mean_absolute_difference_as_percent_of_the_mean_size": 2.4, "mean_absolute_difference_in_changes_between_members_as_percent_of_their_mean_size": null}, "TASK against HSE06": {"on_each_member's_sign": {"agree": 4, "disagree": 0}, "on_each_pair's_order": {"agree": 3, "disagree": 0, "too_close_to_tell": 3}, "mean_difference": 3.0, "mean_absolute_difference_as_percent_of_the_mean_size": 3.7, "mean_absolute_difference_in_changes_between_members_as_percent_of_their_mean_size": null}, "LAK against HSE06": {"on_each_member's_sign": {"agree": 4, "disagree": 0}, "on_each_pair's_order": {"agree": 3, "disagree": 0, "too_close_to_tell": 3}, "mean_difference": -2.5, "mean_absolute_difference_as_percent_of_the_mean_size": 3.1, "mean_absolute_difference_in_changes_between_members_as_percent_of_their_mean_size": null}}}]}